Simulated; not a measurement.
{"formula": "RbGdW2O8", "space_group": "C2/c", "property": "electric field gradients and quadrupole couplings", "method": {"name": "r²SCAN", "program": "dft", "known_error": "In our tests on 74 crystals, none a known magnet or with a U, 83 quadrupole couplings lay typically 10% from the measured ones, but small ones can be far off, and in four salts with nearly degenerate d orbitals Fe's Mössbauer splittings were mostly 1.6 to 3 times too large."}, "notes": ["The gradients are for atoms at rest. Vzz is the tensor's principal value of largest size. A coupling is the size of eQVzz/h, for the isotope's tabulated quadrupole moment Q (Stone, IAEA, INDC(NDS)-0833, 2021). A site's number counts its element's sites in the structure's order.", "Spin–orbit coupling is left out, which can move the gradients at and beside Gd and W. In our tests it moved some heavy elements' by next to nothing, and Bi's in Bi₂Se₃ by over half.", "The gradient at Gd is less sure than the known error says: in our tests on three metals, Gd's was 0.4 to 1.6 times the measured one.", "We haven't compared a gradient at W with measurement, so the known error doesn't cover it.", "The gradients are those of the magnetic state, whose order, uneven filling of the orbitals or slight distortion can give a site a gradient or an asymmetry that the structure's symmetry forbids. Where it makes a site's atoms differ, the largest is given. An NQR line leaves out the hyperfine field of that order, which would split it.", "The remaining notes are on the crystal's structure and ground state.", "In a wide-gap oxide of Ti, V, Nb, Ta, Mo or W, the gap in r²SCAN is typically 0 to 15% below the measured edge of absorption, by our tests.", "r²SCAN can choose the wrong magnetic order, or give one to a crystal that really has none."], "caution": "The crystal's structure or ground state is in some doubt; see the notes after the results.", "values": {"sites": {"Rb": {"Vzz_1e21_V_per_m2": 1.71, "asymmetry": 0.49, "Vzz_axis": "at 77° to its shortest bond (to O)", "isotope": "87Rb", "quadrupole_coupling_size_MHz": 5.53, "highest_NQR_line_MHz": 2.87}, "Gd": {"Vzz_1e21_V_per_m2": 12.3, "asymmetry": 0.48, "isotope": "155Gd", "quadrupole_coupling_size_MHz": 379, "highest_NQR_line_MHz": 196}, "W": {"Vzz_1e21_V_per_m2": 30.3, "asymmetry": 0.73}, "O1": {"Vzz_1e21_V_per_m2": -2.56, "asymmetry": 0.63, "isotope": "17O", "quadrupole_coupling_size_MHz": 1.58, "highest_NQR_line_MHz": 0.445}, "O2": {"Vzz_1e21_V_per_m2": -2.03, "asymmetry": 0.44, "isotope": "17O", "quadrupole_coupling_size_MHz": 1.26, "highest_NQR_line_MHz": 0.364}, "O3": {"Vzz_1e21_V_per_m2": 2.81, "asymmetry": 0.34, "isotope": "17O", "quadrupole_coupling_size_MHz": 1.74, "highest_NQR_line_MHz": 0.511}, "O4": {"Vzz_1e21_V_per_m2": -3.02, "asymmetry": 0.61, "isotope": "17O", "quadrupole_coupling_size_MHz": 1.87, "highest_NQR_line_MHz": 0.528}}}, "structure": {"cell": {"a": 10.729, "b": 10.537, "c": 7.604, "beta": 130.53}, "sites": [["Rb", "4e", 0, 0.1977, 0.25], ["Gd", "4e", 0, 0.7726, 0.25], ["W", "8f", 0.1942, 0.499, 0.732], ["O", "8f", 0.0237, 0.3931, 0.9719], ["O", "8f", 0.1301, 0.0785, 0.6939], ["O", "8f", 0.1881, 0.4291, 0.4379], ["O", "8f", 0.2273, 0.1569, 0.1317]], "relaxed_in": "r²SCAN", "starting_structure": "a measured one from the Crystallography Open Database"}, "ground_state": {"method": "r²SCAN", "program": "dft", "energy_above_hull_meV_per_atom": 0, "magnetic_order": "antiferromagnetic", "kind_of_order_is_decided_in_this_method": false}, "notes_on_the_results": {"notes": ["The remaining notes are on the crystal's structure and ground state.", "Learned potentials relaxed some other structures of this formula and put them higher, and DFT didn't calculate them, so one may still be lower.", "The magnetic order is undecided, since the lowest states are too close to rank with confidence."]}, "run_times": {"this_property": ["r²SCAN single point with electric field gradients (24 atoms, 5×5×5 k-mesh, spin-polarised): 75 s on 16 vCPUs (AMD EPYC)."]}}